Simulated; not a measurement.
{"formula": "C8H14ClN3O4", "space_group": "P-1", "property": "effective masses", "method": {"name": "r²SCAN+rVV10 without spin–orbit coupling or phonons, as the bare bands' conductivity masses, averaged over each edge's carriers at 300 K", "program": "The DFT code and BoltzTraP2 26.3.1"}, "notes": ["A carrier's mass is the harmonic mean over directions.", "The distance to the next band is the least at one k-point, among the states within 0.1 eV of the edge.", "A density-of-states mass gives the effective density of states at 300 K, and can lie under the conductivity mass where a band isn't parabolic.", "Values are capped at 50 mₑ. A heavier mass is only rough, and the interpolation's noise can make it far too light.", "Coordinates of k are in the reciprocal axes of the conventional cell.", "The remaining notes are on the crystal's structure and ground state.", "In a crystal of molecules, the gap in r²SCAN+rVV10 was typically 35 to 45% narrower than by G₀W₀ in our tests."], "structure": {"cell": {"a": 7.417, "b": 7.646, "c": 11.459, "alpha": 82.11, "beta": 78.52, "gamma": 58.69}, "sites": [["C", "2i", 0.0069, 0.0161, 0.2502], ["C", "2i", 0.0115, 0.1149, 0.6412], ["C", "2i", 0.2042, 0.8328, 0.7994], ["C", "2i", 0.2735, 0.9489, 0.8583], ["C", "2i", 0.3701, 0.6959, 0.7015], ["C", "2i", 0.3309, 0.3592, 0.4561], ["C", "2i", 0.4544, 0.1404, 0.8374], ["C", "2i", 0.4664, 0.092, 0.3177], ["H", "2i", 0.0669, 0.1098, 0.2717], ["H", "2i", 0.0434, 0.7972, 0.9605], ["H", "2i", 0.0551, 0.2219, 0.6621], ["H", "2i", 0.0875, 0.6313, 0.8599], ["H", "2i", 0.1186, 0.9188, 0.1772], ["H", "2i", 0.1452, 0.7947, 0.3874], ["H", "2i", 0.124, 0.0244, 0.5663], ["H", "2i", 0.1713, 0.4252, 0.4339], ["H", "2i", 0.2897, 0.5115, 0.0172], ["H", "2i", 0.3069, 0.2509, 0.8888], ["H", "2i", 0.3601, 0.4774, 0.4732], ["H", "2i", 0.3514, 0.2559, 0.534], ["H", "2i", 0.4233, 0.9457, 0.1052], ["H", "2i", 0.5056, 0.2177, 0.7638], ["O", "2i", 0.1982, 0.0032, 0.9607], ["O", "2i", 0.3437, 0.5573, 0.9379], ["O", "2i", 0.3629, 0.5534, 0.6721], ["O", "2i", 0.3438, 0.0421, 0.3759], ["N", "2i", 0.1552, 0.7034, 0.8929], ["N", "2i", 0.4108, 0.0007, 0.789], ["N", "2i", 0.5135, 0.7537, 0.6456], ["Cl", "2i", 0.1198, 0.4674, 0.1589]], "relaxed_in": "r²SCAN+rVV10", "starting_structure": "a measured one from the Crystallography Open Database"}, "values": {"electron_mass_mₑ": 8.4, "electron_masses_by_direction_mₑ": {"along a": 3.0, "at 6° from the normal to the ac plane": 41, "at 3° from the normal to the ab plane": "over 50"}, "electron_density_of_states_mass_mₑ": 7.6, "effective_density_of_conduction_states_at_300_K_per_cm3": 5.3e+20, "conduction_bottom_at": "zone-boundary point k = (0.5, 0, 0)", "distance_to_the_next_conduction_band_eV": 0.05, "hole_mass_mₑ": "over 50", "hole_masses_by_direction_mₑ": {"at 17° from a": "over 50", "at 15° from b": "over 50", "at 3° from the normal to the ab plane": "over 50"}, "hole_density_of_states_mass_mₑ": 19, "effective_density_of_valence_states_at_300_K_per_cm3": 2.1e+21, "valence_top_at": "zone-boundary point k = (0.5, 0, 0)", "distance_to_the_next_valence_band_eV": 0.09}, "ground_state": {"method": "r²SCAN+rVV10", "program": "dft", "energy_above_hull_meV_per_atom": 235, "magnetic_order": "none"}, "notes_on_the_results": {"notes": ["Electrons, whose edge lies at the zone-boundary point k = (0.5, 0, 0): 3.05 mₑ along a, 40.8 at 6° from the normal to the ac plane and 160 at 3° from the normal to the ab plane, with a harmonic mean of 8.37. Their density-of-states mass, with all bands and valleys, is 7.63 mₑ. At the edge's own wavevector, the next band lies 0.10 eV higher. Among the states within 0.1 eV of the edge, that vertical distance falls to about 0.05 eV.", "Holes, whose edge lies at the zone-boundary point k = (0.5, 0, 0): 77 mₑ at 17° from a, 150 at 15° from b and 1800 at 3° from the normal to the ab plane, with a harmonic mean of 150. Their density-of-states mass, with all bands and valleys, is 18.9 mₑ. At the edge's own wavevector, the next band lies 0.14 eV lower. Among the states within 0.1 eV of the edge, that vertical distance falls to about 0.09 eV."], "on_the_method": {"known_error": "We have no test on crystals of molecules or on bands as narrow as its electrons' and holes', whose masses depend strongly on the functional, and whose real carriers often hop as small polarons."}}, "run_times": {"this_property": ["r²SCAN+rVV10 single point with band energies, 4 runs (60 atoms, 18 k-points): from 24 s (bands at 209 k-points) to 37 s (bands at 62 k-points) on 16 vCPUs, summing to 2.0 min.", "BoltzTraP2, band interpolation and Boltzmann transport (60 atoms, 9 bands, 247 irreducible k-points): 3 s on 4 vCPUs (AMD EPYC).", "Together these used 32 vCPU-minutes."]}}